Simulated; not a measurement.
{"film": "amorphous In₂O₃", "guest": "Co", "charge": "+3", "method": "Plane-wave PAW DFT in our DFT code, at Γ, in fixed periodic cells with one added atom of the guest. Many starts were proposed by a learned potential, and r²SCAN found every structure here, with a cutoff of 330 eV, coarse grids and a held total spin. Energies are single points at those structures, with a free spin and the program's search for lower electronic states, in r²SCAN, r²SCAN+rVV10 and PBEsol at 570 eV, and in HSE06 and DD-PBE0 at 510 eV. (The cutoffs are smooth, and the program's warnings quote their upper ends, 10% higher.) Another method may prefer another site, spin or path than r²SCAN's. DD-PBE0 is PBE0 with 1/ε∞ of exact exchange, here 0.23. A full shell with a wide gap was tested for a magnetic state only in r²SCAN. There is no spin–orbit coupling, and no thermal or zero-point term. A cell's highest filled and lowest empty Kohn–Sham levels are given where they lie at the guest, shifted for its images, which can put them outside the gap.", "cells": "The film is modelled by 6 periodic cells, with no surface, which were chosen from 8 for a low energy and a wide gap. First the learned potential PET-MAD-S 1.6 quenched them from the melt at a median rate of about 60 K/ps, with springs to keep hot anions from pairing. r²SCAN, in an earlier build of our DFT code, then aged each by keeping whichever of over 100 local disturbances lowered it, and r²SCAN+rVV10 relaxed it to zero stress. This record uses 2 of them.", "check_against_measurements": "This film and charge haven't been checked. In the method's main check, which it missed, singly charged ions' barriers in SiO₂ and As₂Se₃ were about a quarter too low. Six looser comparisons were from 56% too low to 31% too high, and four disputed or doubtful measurements were missed by factors of 2 to 9.", "known_errors": "Cells' barriers scatter by a median 21% of their mean. A missed chain leaves a barrier too high, and a missed site too low. Searched twice as hard from another seed, 11 barriers under 2.8 eV moved by a mean of 7% (37% at worst). Higher ones are usually too high: 11 moved by a mean of 12% (39% at worst), mostly downwards. The RPA, at r²SCAN's structures, differed from 113 full shells' barriers by a mean of 4%, and VASP's r²SCAN from 14 barriers by 1%. In cells four times as large, 9 barriers at charge +1 moved by a mean of 1.4%, and 3 other saddles weren't found again. Real films have rarer and deeper traps, and other defects, than a few small cells do.", "film_alone": {"atoms_in_a_cell": {"In": 42, "O": 63}, "density_g_per_cm3": 7.13, "r²SCAN_permittivity_at_Γ_as_a_median_of_three_cells": {"static": 15.25, "optical": 4.4}, "gap_at_Γ_eV": {"r²SCAN": 1.14, "r²SCAN+rVV10": 1.1, "PBEsol": 0.56, "HSE06": 2.1, "DD-PBE0": 2.64}}, "definitions": "A cell's barrier is the highest top on the lowest chain of hops found that takes the guest from its lowest site to a site at least 10 Å away, and counts from the lowest site. The search, in r²SCAN, pulled the guest from the low sites in many directions, ran elastic bands between some of them, converged the saddles that mattered, and relaxed to both sides of each. The other methods were run only at the first site and r²SCAN's one or two highest tops, so they can miss their own highest. It's that atom's own barrier, with no field and no other defect. The charge is the whole cell's, and the barrier has no correction for its images. The film's strain energy is that of its atoms as they stand, with the guest taken away, over the untouched film. Its lasting change compares the last site with the first, each emptied and relaxed. Two of the film's atoms count as bonded up to 0.33 Å over their covalent radii's sum, unless both are Si, Ge, B or P and they share two or more N, O or C neighbours. A bond is listed as broken or made only if their distance also changes by over 0.5 Å, and a metal's contacts with metals, Si or Ge aren't listed.", "this_charge's_mean_energy_over_the_stablest_at_mid-gap_eV": {"r²SCAN": 0.0, "HSE06": 0.0}, "methods_spread_percent_of_r²SCAN's": 5, "methods_agree_on_the_cells'_order": true, "rates": {"about": "log₁₀ of the rate a second of such a move, from each method's mean barrier, with an assumed prefactor of 10¹³ a second, no field, and the film and the charge unchanged. An error of 0.2 eV is 1.5 powers of ten at 400 °C.", "100 °C": {"r²SCAN": -25.5, "r²SCAN+rVV10": -25.5, "PBEsol": -24.1, "HSE06": -25.9, "DD-PBE0": -25.9, "r²SCAN's_slowest_and_fastest_cells": [-39.8, -11.3]}, "400 °C": {"r²SCAN": -8.3, "r²SCAN+rVV10": -8.3, "PBEsol": -7.6, "HSE06": -8.6, "DD-PBE0": -8.6, "r²SCAN's_slowest_and_fastest_cells": [-16.3, -0.5]}}, "by_cell": {"cell 1": {"search": "6 paths that a learned potential proposed, 287 pulls and 20 bands met 162 sites and 35 converged saddles, in 11,599 force calls, of which the last 4,330 gained little or nothing.", "r²SCAN": {"lowest_site": {"film's_bonds_changed": {"broken": {"In–O": 3}, "made": {"In–O": 1}}, "neighbours_Å": "O 1.80, O 1.82, O 1.83, O 1.84, In 2.64", "guest's_Bader_charge_e": 1.4, "cell's_moment_μB": 2.0, "guest's_Hirshfeld_moment_μB": 1.7, "highest_filled_level": {"over_the_film's_valence_edge_eV": -0.49, "share_on_the_guest": 0.48}, "film's_strain_energy_eV": 4.27, "atoms_within_3.6_Å_of_the_guest_xyz": "O 0.69 -1.65 0.12; O -1.62 -0.64 0.55; O 1.65 0.73 -0.29; O -0.73 1.38 -0.97; In -2.01 -0.36 -1.67; O 0.51 -0.19 2.61; In -0.47 -2.03 1.90; In 1.83 1.38 1.84; In 2.59 -1.13 -0.88; In 1.20 1.83 -2.11; O -0.61 -1.56 -2.74; O 0.25 2.88 1.57; In -1.50 2.94 0.42; O -2.32 1.60 2.01"}, "highest_top": {"distance_from_the_lowest_site_Å": 3.6, "film's_bonds_changed_since_then": {"broken": {"In–O": 5}, "made": {"In–O": 5}}, "neighbours_Å": "O 1.81, O 1.87, O 1.94, O 2.10, O 2.19, In 2.60, In 2.70", "guest's_Bader_charge_e": 1.44, "cell's_moment_μB": 2.0, "guest's_Hirshfeld_moment_μB": 1.79, "highest_filled_level": {"over_the_film's_valence_edge_eV": -0.42, "share_on_the_guest": 0.53}, "film's_strain_energy_eV": 5.75, "atoms_within_3.6_Å_of_the_guest_xyz": "O -0.21 1.46 -1.05; O 0.15 -1.44 1.18; O -1.66 0.50 0.85; O 0.97 -1.02 -1.55; O 1.93 0.68 0.76; In 2.22 -1.34 0.24; In -1.04 -0.19 -2.49; O -1.73 -1.76 -1.14; In -0.81 0.04 2.73; In -1.34 2.64 0.57; O -0.02 2.11 2.30; In -3.20 -0.76 0.09; O -2.65 0.99 -1.80; In 1.24 2.89 -1.48"}, "hops": [{"top_eV": 1.37, "neighbours_at_the_top_Å": "O 1.74, O 1.76, O 1.87, O 2.15", "next_site_eV": 0.67, "neighbours_there_Å": "O 1.80, O 1.83, O 1.85, O 1.85, In 2.55", "guest_moves_Å": 3.3, "film's_largest_move_Å": 1.3, "lesser_sites_passed": 7}, {"top_eV": 1.68, "neighbours_at_the_top_Å": "O 1.75, O 1.82, O 1.84, O 2.00, In 2.52", "next_site_eV": 1.08, "neighbours_there_Å": "O 1.86, O 1.87, O 1.93, O 1.93, O 1.95, In 2.58", "guest_moves_Å": 3.0, "film's_largest_move_Å": 1.4, "lesser_sites_passed": 3}, {"top_eV": 1.8, "neighbours_at_the_top_Å": "O 1.81, O 1.87, O 1.94, O 2.10, O 2.19, In 2.60, In 2.70", "next_site_eV": 0.12, "neighbours_there_Å": "O 1.79, O 1.80, O 1.84, O 1.88", "guest_moves_Å": 2.8, "film's_largest_move_Å": 0.7, "lesser_sites_passed": 4}, {"top_eV": 0.94, "neighbours_at_the_top_Å": "O 1.75, O 1.80, O 1.93, O 1.97", "next_site_eV": 0.41, "neighbours_there_Å": "O 1.74, O 1.78, O 1.86, O 1.95", "guest_moves_Å": 2.1, "film's_largest_move_Å": 0.9, "lesser_sites_passed": 5}, {"top_eV": 1.31, "top_is": "the highest point of a pull or a band, as no saddle converged", "neighbours_at_the_top_Å": "O 1.81, O 1.83, O 1.97, O 1.97, O 2.01, In 2.62, In 2.62", "next_site_eV": 0.05, "neighbours_there_Å": "O 1.83, O 1.84, O 1.91, O 1.92, O 2.03", "guest_moves_Å": 2.9, "film's_largest_move_Å": 2.2, "lesser_sites_passed": 1}, {"top_eV": 0.47, "neighbours_at_the_top_Å": "O 1.78, O 1.80, O 1.82, O 1.91", "next_site_eV": 0.51, "neighbours_there_Å": "O 1.80, O 1.80, O 1.82, O 1.90", "guest_moves_Å": 0.9, "film's_largest_move_Å": 1.4}], "film's_bonds_changed_at_the_end": {"broken": {"In–O": 6}, "made": {"In–O": 4}}, "lasting_change_in_the_film_eV": 0.0}}, "cell 2": {"search": "5 paths that a learned potential proposed, 1116 pulls and 29 bands met 503 sites and 77 converged saddles, in 45,634 force calls, of which the last 9,650 gained little or nothing.", "r²SCAN": {"first_site": {"film's_bonds_changed": {"broken": {"In–O": 34}, "made": {"In–O": 38}}, "neighbours_Å": "O 1.79, O 1.89, O 1.94, O 2.00, O 2.07", "guest's_Bader_charge_e": 1.59, "cell's_moment_μB": 4.0, "guest's_Hirshfeld_moment_μB": 2.95, "highest_filled_level": {"over_the_film's_valence_edge_eV": -0.04, "share_on_the_guest": 0.3}, "film's_strain_energy_eV": 3.64, "atoms_within_3.6_Å_of_the_guest_xyz": "O -1.77 -0.26 0.11; O 1.09 -0.07 -1.55; O 0.69 0.37 1.78; O 0.83 -1.79 0.31; O -0.23 2.05 -0.26; In -1.12 -0.24 2.72; In 1.34 2.40 1.27; In 0.87 1.98 -2.18; In -0.32 -2.94 -1.06; O 2.41 2.05 -0.60; In -2.64 0.15 -1.84; In 2.65 -1.65 -0.78; In 1.80 -1.48 2.29; O -1.27 -1.55 -2.63; In -2.10 2.69 0.47; O -2.16 1.59 2.24"}, "highest_top": {"distance_from_the_lowest_site_Å": 8.1, "film's_bonds_changed_since_then": {"broken": {"In–O": 28}, "made": {"In–O": 28}}, "neighbours_Å": "O 1.75, O 1.84, O 1.90, O 2.23, In 2.47", "guest's_Bader_charge_e": 1.48, "cell's_moment_μB": 4.0, "guest's_Hirshfeld_moment_μB": 2.83, "highest_filled_level": {"over_the_film's_valence_edge_eV": -0.34, "share_on_the_guest": 0.29}, "film's_strain_energy_eV": 5.56, "atoms_within_3.6_Å_of_the_guest_xyz": "O 1.62 0.35 -0.59; O -1.18 -0.41 1.36; O -0.86 -0.88 -1.45; O -0.51 1.96 -0.93; In 1.07 2.12 0.66; O 1.25 0.44 2.22; In -2.20 -1.91 -0.09; In -1.35 1.00 -2.58; In 0.42 -1.62 2.59; O 1.69 -2.39 1.02; In 0.74 -1.70 -2.55; O -0.86 2.61 1.83; O -0.93 -3.09 1.12"}, "hops": [{"top_eV": 3.5, "top_is": "the highest point of a pull or a band, as no saddle converged", "neighbours_at_the_top_Å": "O 1.80, O 1.80, O 1.97, O 2.08, O 2.43", "next_site_eV": 0.59, "neighbours_there_Å": "O 1.76, O 1.92, O 2.00, O 2.00, O 2.14", "guest_moves_Å": 0.1, "film's_largest_move_Å": 1.4, "lesser_sites_passed": 1}, {"top_eV": 3.68, "top_is": "the highest point of a pull or a band, as no saddle converged", "neighbours_at_the_top_Å": "O 1.82, O 1.83, O 1.89, O 1.91, In 2.54, In 2.65", "next_site_eV": 1.55, "neighbours_there_Å": "O 1.78, O 1.89, O 1.94, O 2.02, O 2.15", "guest_moves_Å": 3.3, "film's_largest_move_Å": 2.7, "lesser_sites_passed": 1}, {"top_eV": 3.06, "neighbours_at_the_top_Å": "O 1.79, O 1.87, O 2.02, O 2.03, O 2.25", "next_site_eV": 0.8, "neighbours_there_Å": "O 1.79, O 1.82, O 2.02, O 2.05, O 2.43", "guest_moves_Å": 3.9, "film's_largest_move_Å": 1.2, "lesser_sites_passed": 2}, {"top_eV": 2.9, "neighbours_at_the_top_Å": "O 1.75, O 1.78, O 2.13, O 2.26", "next_site_eV": 1.36, "neighbours_there_Å": "O 1.81, O 1.81, O 1.87, O 2.00", "guest_moves_Å": 1.7, "film's_largest_move_Å": 2.8, "lesser_sites_passed": 6}, {"top_eV": 3.2, "neighbours_at_the_top_Å": "O 1.76, O 1.86, O 1.94, O 2.06", "next_site_eV": 1.64, "neighbours_there_Å": "O 1.81, O 1.88, O 1.92, O 1.94", "guest_moves_Å": 2.2, "film's_largest_move_Å": 2.5, "lesser_sites_passed": 5}, {"top_eV": 3.91, "neighbours_at_the_top_Å": "O 1.75, O 1.84, O 1.90, O 2.23, In 2.47", "next_site_eV": 2.47, "neighbours_there_Å": "O 1.89, O 1.94, O 2.00, O 2.01, O 2.22, O 2.44", "guest_moves_Å": 8.6, "film's_largest_move_Å": 2.1, "lesser_sites_passed": 16}], "film's_bonds_changed_at_the_end": {"broken": {"In–O": 27}, "made": {"In–O": 24}}, "lasting_change_in_the_film_eV": -0.4}}}, "doubts": ["Some of these results are doubtful; see the notes after them."], "notes_on_the_results": {"doubts": ["At the lowest site in cell 2, the state in PBEsol has a moment of about 2 μB, but the structure was found with 4.", "In cell 2 the guest leaves the film damaged, so a lower way probably exists, which may be a collective one."]}, "run_times": ["further relaxations at one charge, in r²SCAN at the searches' cutoff, in our DFT code, 2 runs (106 atoms): 2,252 to 3,400 s each on 16 vCPUs (AMD EPYC).", "a stretch of the search for hops, in r²SCAN at the searches' cutoff, in our DFT code, 7 runs (106 atoms): 903 to 4,245 s each on one H100.", "searches for saddles and their ends with a learned potential, and not DFT, 4 runs (106 atoms): 533 to 775 s each on one shared H100.", "saddles from proposed paths, in r²SCAN at the searches' cutoff, in our DFT code, 2 runs (106 atoms): 312 to 473 s each on one H100.", "bands that could complete a lower chain, in r²SCAN at the searches' cutoff, in our DFT code, 3 runs (106 atoms): 91 to 116 s each on one H100.", "single points in r²SCAN, with the search for lower states, in our DFT code, 8 runs (105 to 106 atoms): 181 to 1,713 s each on 8 vCPUs (AMD EPYC, AMD EPYC 9755, Intel Xeon, Intel Xeon 6975P-C, Intel Xeon Platinum 8259CL, Intel Xeon Platinum 8488C).", "single points in r²SCAN, then r²SCAN+rVV10, then PBEsol, with the search for lower states, in our DFT code, 5 runs (106 atoms): 340 to 728 s each on 8 vCPUs (AMD EPYC, AMD EPYC 9755, Intel Xeon, Intel Xeon 6975P-C).", "single points in HSE06, then DD-PBE0, with the search for lower states, in our DFT code, 5 runs (106 atoms): 37 to 47 s each on one H100.", "relaxations of the film with the guest taken out, in r²SCAN at the searches' cutoff, in our DFT code, 2 runs (105 atoms): 241 to 255 s each on 4 vCPUs (AMD EPYC 9755)."]}